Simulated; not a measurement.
{"formula": "Ba3PaV2O9", "space_group": "Cm", "property": "orbital make-up of the electronic states", "method": {"name": "r²SCAN+U (U = 1 eV on V), with Löwdin's projections of the states", "program": "our DFT code", "known_error": "In our tests on eleven compounds of Cr to Ni, VASP's U, which acts on other orbitals than our DFT code's, gave the d states 1 to 9 points more of the valence edge, in one made the lowest empty state another band's, and moved the d states' centre up by up to 0.4 eV and the anion's p down by up to 0.6 in the five where those were compared, while another choice of orbitals often changes a share by 10 to 60% of itself."}, "notes": ["Our DFT code projects the states on free atoms' orbitals, made orthogonal by Löwdin's method, and our own script averages over energy, so counts and shares are approximate.", "A shell's centre is the mean energy of the middle 80% of its filled states, over all its element's atoms, and its marks are the means around their 10% and 90% points. Its count includes its share of the bonds, so a formally empty shell has one too.", "What a shell has below the lowest energy that is counted, as in the 2s bands of N, O and F, is left out, so its count can be short.", "Energies are from the valence-band top, and states are counted down to −12 eV, or −17 for Ba 5p. A shell may have gaps between its marks, so its centre is a mean and needn't be a level. Weight in a distant band can pull a mark far out, and the centre too.", "The U lowers the filled states of the shell that it acts on and raises the empty ones, so these figures depend on its size.", "In reality the 5f states of Pa are much changed by spin–orbit coupling and by correlation, which are left out, so their figures are only a rough guide.", "The shares of the highest filled and the lowest empty state are means over any states that are degenerate with them. Those within 0.3 eV can differ, since a flatter band nearby can outweigh that state.", "The rest of the states lies in shells that aren't named, such as most elements' outer s, or in no orbital, as between the atoms. Most metals' empty p shells aren't projected on, so their neighbours' counts and shares take in part of that weight.", "The empty d shell of Ba is projected on for the shares, and not for the counts.", "The d shells of Ba and Pa are wide enough to take in part of the neighbours' states, so their weight in the filled states can be too high.", "These states are calculated without spin–orbit coupling, which would split Ba 5p.", "The remaining notes are on the crystal's structure and ground state.", "Few compounds of Pa have been made, so a missing competing phase is likelier than usual.", "In our tests on oxides, the gap in r²SCAN with a U missed measured ones by 0.5 eV on average, and was about as often too wide as too narrow.", "r²SCAN+U can choose the wrong magnetic order, or give one to a crystal that really has none.", "With a U, an order of the d orbitals can distort a crystal far more than it really does."], "caution": "The crystal's structure or ground state is in some doubt; see the notes after the results.", "values": {"filled_shells": {"Ba 5p": {"electrons_per_atom": 5.9, "centre_eV": -12.27, "lower_mark_eV": -12.6, "upper_mark_eV": -11.0}, "Pa 6d": {"electrons_per_atom": 1.7, "centre_eV": -4.49, "lower_mark_eV": -5.6, "upper_mark_eV": -3.2}, "Pa 5f": {"electrons_per_atom": 1.6, "centre_eV": -3.44, "lower_mark_eV": -4.5, "upper_mark_eV": -2.4}, "V 3d": {"electrons_per_atom": 3.0, "centre_eV": -3.05, "lower_mark_eV": -5.3, "upper_mark_eV": -0.3}, "O 2p": {"electrons_per_atom": 4.9, "centre_eV": -3.64, "lower_mark_eV": -5.3, "upper_mark_eV": -2.1}}, "shares_within_0.3_eV_of_the_valence_band_top_percent": {"V 3d": 72, "O 2p": 23, "Pa 5f": 2, "Ba 5d": 2, "the rest": 1}, "shares_within_0.3_eV_of_the_conduction_band_bottom_percent": {"V 3d": 73, "O 2p": 20, "Ba 5d": 3, "Pa 5f": 2, "Pa 6d": 1, "the rest": 2}, "shares_of_the_highest_filled_state_percent": {"V 3d": 69, "O 2p": 26, "Pa 5f": 2, "Ba 5d": 1, "the rest": 1}, "shares_of_the_lowest_empty_state_percent": {"V 3d": 75, "O 2p": 16, "Ba 5d": 4, "Pa 5f": 4, "the rest": 2}, "other_spins_edge_below_the_valence_band_top_eV": 1.69, "other_spins_edge_above_the_conduction_band_bottom_eV": 0.74, "top_and_bottom_have_opposite_spins": false}, "structure": {"cell": {"a": 10.07, "b": 5.803, "c": 7.18, "beta": 90.04}, "sites": [["Ba", "2a", 0, 0, 0], ["Ba", "2a", 0.3312, 0, 0.3185], ["Ba", "2a", 0.6643, 0, 0.637], ["Pa", "2a", 0.3327, 0, 0.8185], ["V", "2a", 0.0005, 0, 0.4696], ["V", "2a", 0.6668, 0, 0.171], ["O", "2a", 0.1617, 0, 0.6417], ["O", "2a", 0.5099, 0, 0.9958], ["O", "2a", 0.8193, 0, 0.3063], ["O", "4b", 0.0787, 0.2521, 0.3164], ["O", "4b", 0.2445, 0.2586, 0.9964], ["O", "4b", 0.4179, 0.2617, 0.6391]], "relaxed_in": "r²SCAN+U (U = 1 eV on V)", "starting_structure": "a calculated one from the Alexandria database"}, "ground_state": {"method": "r²SCAN+U", "program": "our DFT code", "energy_above_hull_meV_per_atom": 20, "magnetic_order": "ferromagnetic"}, "notes_on_the_results": {"notes": ["The highest energy at which Ba 5p holds most of the states is −11.90 eV, and the next band begins 5.75 eV above that.", "The remaining notes are on the crystal's structure and ground state.", "The crystal's relaxation began in space group P-3m1 with 15 atoms in the primitive cell, and didn't keep that symmetry.", "The lowest calculated mixture of competing phases rests on the fitted energy of V, with which that metal's compounds are usually off by 0.1 eV for each of its atoms, and seldom by over 0.3. Alloys and other metal-rich compounds of V are left out in r²SCAN+U, and one of them might lower the mixture.", "The electrons with a U may settle in several states, and this is the lowest that a search found in this cell."]}, "run_times": {"this_property": ["Our DFT code, r²SCAN+U single point with density of states, 2 runs (30 atoms, 60 k-points, 480-point k-mesh for the density of states, spin-polarised): 13 to 18 min each on 16 vCPUs (Intel Xeon).", "Of these, the runs added for the analysis of the shells (methods run: r²SCAN+U) used 4.8 vCPU-hours.", "Of these, the runs added for the analysis of the band edges (methods run: r²SCAN+U) used 3.5 vCPU-hours.", "A calculation may also rest on runs that weren't added for it."]}}